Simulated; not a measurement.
{"formula": "FeSO4", "space_group": "Pnma", "property": "orbital make-up of the electronic states", "method": {"name": "r²SCAN+U (U = 2.5 eV on Fe), with Löwdin's projections of the states", "program": "our DFT code", "known_error": "In our tests on eleven compounds of Cr to Ni, VASP's U, which acts on other orbitals than our DFT code's, gave the d states 1 to 9 points more of the valence edge, in one made the lowest empty state another band's, and moved the d states' centre up by up to 0.4 eV and the anion's p down by up to 0.6 in the five where those were compared, while another choice of orbitals often changes a share by 10 to 60% of itself."}, "notes": ["Our DFT code projects the states on free atoms' orbitals, made orthogonal by Löwdin's method, and our own script averages over energy, so counts and shares are approximate.", "A shell's centre is the mean energy of the middle 80% of its filled states, over all its element's atoms, and its marks are the means around their 10% and 90% points. Its count includes its share of the bonds, so a formally empty shell has one too.", "What a shell has below the lowest energy that is counted, as in the 2s bands of N, O and F, is left out, so its count can be short.", "Energies are from the valence-band top, and states are counted down to −12 eV. A shell may have gaps between its marks, so its centre is a mean and needn't be a level. Weight in a distant band can pull a mark far out, and the centre too.", "The U lowers the filled states of the shell that it acts on and raises the empty ones, so these figures depend on its size.", "The shares of the highest filled and the lowest empty state are means over any states that are degenerate with them. Those within 0.3 eV can differ, since a flatter band nearby can outweigh that state.", "The rest of the states lies in shells that aren't named, such as most elements' outer s, or in no orbital, as between the atoms. Most metals' empty p shells aren't projected on, so their neighbours' counts and shares take in part of that weight.", "The remaining notes are on the crystal's structure and ground state.", "In our tests on oxides, the gap in r²SCAN with a U missed measured ones by 0.5 eV on average, and was about as often too wide as too narrow.", "r²SCAN+U can choose the wrong magnetic order, or give one to a crystal that really has none."], "caution": "The crystal's structure or ground state is in some doubt; see the notes after the results.", "structure": {"cell": {"a": 8.752, "b": 6.8, "c": 4.808}, "sites": [["Fe", "4a", 0, 0, 0], ["S", "4c", 0.1777, 0.25, 0.4769], ["O", "4c", 0.1217, 0.25, 0.7682], ["O", "4c", 0.3488, 0.25, 0.4685], ["O", "8d", 0.1255, 0.0701, 0.3377]], "relaxed_in": "r²SCAN+U (U = 2.5 eV on Fe)", "starting_structure": "a measured one from the Crystallography Open Database"}, "values": {"filled_shells": {"Fe 3d": {"electrons_per_atom": 6.2, "centre_eV": -3.13, "lower_mark_eV": -6.0, "upper_mark_eV": -0.2}, "S 3p": {"electrons_per_atom": 1.2, "centre_eV": -7.8, "lower_mark_eV": -8.7, "upper_mark_eV": -4.6}, "O 2p": {"electrons_per_atom": 5.0, "centre_eV": -4.58, "lower_mark_eV": -8.7, "upper_mark_eV": -1.9}}, "shares_within_0.3_eV_of_the_valence_band_top_percent": {"Fe 3d": 94, "O 2p": 5, "the rest": 1}, "shares_within_0.3_eV_of_the_conduction_band_bottom_percent": {"Fe 3d": 93, "O 2p": 3, "S 3p": 1, "the rest": 4}, "shares_of_the_highest_filled_state_percent": {"Fe 3d": 93, "O 2p": 6, "the rest": 1}, "shares_of_the_lowest_empty_state_percent": {"Fe 3d": 84, "S 3p": 2, "O 2p": 2, "the rest": 13}}, "ground_state": {"method": "r²SCAN+U", "program": "our DFT code", "energy_above_hull_meV_per_atom": 0, "magnetic_order": "antiferromagnetic"}, "notes_on_the_results": {"notes": ["The remaining notes are on the crystal's structure and ground state.", "The electrons with a U may settle in several states, and this is the lowest that a search found in this cell."]}, "run_times": {"this_property": ["Our DFT code, r²SCAN+U single point with density of states (24 atoms, 60 k-points, 672-point k-mesh for the density of states, spin-polarised): 63 s on 16 vCPUs (AMD EPYC)."]}}